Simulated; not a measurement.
{"formula": "ZrRhCuSn", "space_group": "F-43m", "property": "Bader charges", "method": {"name": "r²SCAN, with Bader's analysis of the density", "program": "our DFT code", "known_error": "In our tests on over 100 crystals, our DFT code's and VASP's mean charges of an element differed by 0.01 e in the median, and by about 0.3 e at most, in perchlorates, where our DFT code's match a calculation with all the electrons."}, "notes": ["A Bader charge is not an oxidation state: in a salt it's usually smaller, and in an alloy it also counts how the atoms share the space.", "Our own script averages the atoms' charges, and gives any maximum of the density on a bond between two like atoms of a non-metal or metalloid to those atoms.", "Electrons between the atoms, as in an electride, count as an atom's unless the density has a maximum there.", "The values leave out spin–orbit coupling."], "structure": {"cell": {"a": 6.445}, "sites": [["Zr", "4a", 0, 0, 0], ["Rh", "4c", 0.25, 0.25, 0.25], ["Cu", "4d", 0.75, 0.75, 0.75], ["Sn", "4b", 0.5, 0.5, 0.5]], "relaxed_in": "r²SCAN", "starting_structure": "a calculated one from the Open Quantum Materials Database"}, "values": {"mean_charges_e": {"Zr": 1.56, "Rh": -1.29, "Cu": -0.28, "Sn": 0.01}, "mean_basin_volumes_Å3": {"Zr": 13.6, "Rh": 20.2, "Cu": 14.0, "Sn": 19.2}}, "ground_state": {"method": "r²SCAN", "program": "our DFT code", "energy_above_hull_meV_per_atom": 58, "magnetic_order": "none"}, "run_times": {"this_property": ["Our DFT code, r²SCAN single point with Bader charges (4 atoms, 15×15×15 k-mesh): 16 s on 4 vCPUs (AMD EPYC)."]}}